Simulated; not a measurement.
{"formula": "Sr2Mn(BO3)2", "space_group": "R-3m", "property": "Bader charges", "method": {"name": "r²SCAN+U (U = 1.7 eV on Mn), with Bader's analysis of the density", "program": "our DFT code", "known_error": "In our tests on over 100 crystals, our DFT code's and VASP's mean charges of an element differed by 0.01 e in the median, and by about 0.3 e at most, in perchlorates, where our DFT code's match a calculation with all the electrons."}, "notes": ["A Bader charge is not an oxidation state: in a salt it's usually smaller, and in an alloy it also counts how the atoms share the space.", "Our own script averages the atoms' charges, and gives any maximum of the density on a bond between two like atoms of a non-metal or metalloid to those atoms.", "The remaining notes are on the crystal's structure and ground state.", "In our tests on oxides of divalent Mn or Ni, the gap in r²SCAN with a U was mostly too narrow, by up to 1.8 eV.", "r²SCAN+U can choose the wrong magnetic order, or give one to a crystal that really has none."], "caution": "The crystal's structure or ground state is in some doubt; see the notes after the results.", "structure": {"cell": {"a": 5.233, "c": 16.547}, "sites": [["Sr", "6c", 0, 0, 0.2174], ["Mn", "3a", 0, 0, 0], ["B", "6c", 0, 0, 0.4179], ["O", "18h", 0.1521, 0.8479, 0.5816]], "relaxed_in": "r²SCAN+U (U = 1.7 eV on Mn)", "starting_structure": "a calculated one from the Open Quantum Materials Database"}, "values": {"mean_charges_e": {"Sr": 1.64, "Mn": 1.57, "B": 2.39, "O": -1.61}, "mean_basin_volumes_Å3": {"Sr": 16.4, "Mn": 9.7, "B": 1.6, "O": 14.2}}, "ground_state": {"method": "r²SCAN+U", "program": "our DFT code", "energy_above_hull_meV_per_atom": 24, "magnetic_order": "antiferromagnetic"}, "notes_on_the_results": {"notes": ["The remaining notes are on the crystal's structure and ground state.", "The crystal lies 24 meV per atom above another structure of this formula, one from OQMD in space group C2/m."]}, "run_times": {"this_property": ["Our DFT code, r²SCAN+U single point with Bader charges (22 atoms, 160 k-points, spin-polarised): 33 s on 16 vCPUs (AMD EPYC)."]}}